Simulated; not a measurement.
{"formula": "BaHfN2", "space_group": "P4/nmm", "property": "point defect", "of": {"defect": "interstitial H"}, "method": {"name": "HSE06 supercell at one k-point, with the atoms held where r²SCAN left them after a search in PBEsol, and corrected for its size", "program": "VASP 6.6.1, with our DFT code for the band gap and the permittivities, and pydefect 0.10.1 for the correction", "known_error": "Hydrogen's levels were 0.09 eV from measured ones on average in eight semiconductors."}, "notes": ["Charges from +1 to −1 were calculated, in a supercell of 64 atoms whose images lie 11.7 Å apart. There, at one mean-value k-point, away from Γ, VASP relaxed twelve defect structures with PBEsol, and then, with r²SCAN, the best at each charge that the defect held. A relaxation stops, often at its first step in the second functional, once it is predicted to gain under 4 meV more in the first or 8 meV in the second, and that gain is counted. One that runs out of steps may have up to 50 meV left. The size correction (after Kumagai and Oba) uses a static permittivity of 20 to 31 by axis.", "Only its likeliest places were calculated, so a lower one may have been missed. Only the nearest neighbours are listed, so longer bonds may be left out.", "The remaining notes are on the crystal's structure and ground state.", "The gap in r²SCAN is typically 20 to 30% too narrow, by our tests."], "structure": {"origin_choice": 2, "cell": {"a": 4.132, "c": 8.394}, "sites": [["Ba", "2c", 0.25, 0.25, 0.3486], ["Hf", "2c", 0.25, 0.25, 0.9145], ["N", "2a", 0.75, 0.25, 0], ["N", "2c", 0.25, 0.25, 0.679]], "relaxed_in": "r²SCAN", "starting_structure": "a calculated one from the Materials Project"}, "values": {"host_band_gap_eV": 2.29, "stable_charges": [1, -1], "transition_levels": [{"charges": "+1/-1", "above_valence_band_eV": 2.01, "below_conduction_band_eV": 0.28}]}, "ground_state": {"method": "r²SCAN", "program": "our DFT code", "energy_above_hull_meV_per_atom": 0, "magnetic_order": "none"}, "notes_on_the_results": {"notes": ["VASP then ran HSE06 on three of the defect's structures and on the perfect cell, with the atoms held. Those are the states that were stable in r²SCAN or might become so, and the hybrid hasn't tested any other charge. The valence-band top is the perfect cell's highest level, moved by r²SCAN's step from its k-point to the true top, and the gap of 2.3 eV is HSE06's by our DFT code. These values leave out spin–orbit coupling, which narrows the ground state's gap by 0.07 eV.", "As the Fermi level rises through the gap, the defect's charge goes from +1 to −1. (+1/−1) lies 2.01 eV above the valence-band top and 0.28 eV below the conduction-band bottom. It takes more than one electron at once (negative U), and there the charge 0 lies 0.27 eV higher by a hydrogen-like estimate.", "Counting from the valence-band top, the study from r²SCAN's energies, in the same gap, has (+1/−1) at 1.94 eV.", "At a charge of +1, it has 1 N at 1.03 Å. At a charge of −1, it has 4 Ba at 2.37 Å and 4 N at 2.73 Å."]}, "run_times": {"this_property": ["Our DFT code, r²SCAN single point (8 atoms, 64 k-points): 10 s on 4 vCPUs (Intel Xeon Platinum 8488C).", "Our DFT code, HSE06 single point with band energies (8 atoms, 64 k-points, bands at 1 k-point): 25 s on 16 vCPUs (AMD EPYC).", "Our DFT code, r²SCAN single point with band energies (8 atoms, 128 k-points, bands at 4 k-points): 8 s on 4 vCPUs (AMD EPYC).", "Our DFT code, r²SCAN DFPT Γ-point phonons, permittivity and Born charges with their ground state (8 atoms, 100 k-points, further k-points of its own for the field's response): 25 s on 16 vCPUs (AMD EPYC).", "pydefect, finite-size charge corrections, 15 runs: 2 to 3 s each on 4 vCPUs, summing to 32 s.", "Its runs, timed or not, include those on the perfect crystal, and the semilocal search for the defect's structures."]}}